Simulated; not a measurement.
{"material": "amorphous SiO₂/largely crystalline HfO₂ with an oxide layer of 50% Ga and 50% Sn", "family": "dipole layers between amorphous silica and largely crystalline hafnia", "design": {"dopant": "Sn", "codopant": "Ga", "share": 50}, "added_cations_1e14_per_cm2": {"Ga": 3.63, "Sn": 3.63}, "method": "Learned potentials made this structure. NEP89 quenched the two films, and PET-MAD relaxed them, and then, with every mass set to 25 u, melted the middle of the stack at 5000 K, held it at 3200 K for 4.5 ps, cooled it to 1400 K in 9 ps and then to 100 K, and relaxed it. r²SCAN at 500 eV (PAW, Γ point, dipole correction) then relaxed it for up to 12 steps, towards 0.12 eV/Å. Atoms tagged 0 stayed where the potentials put them, and those tagged 2 moved as one body. The undoped stacks' and crystalline oxides' values were calculated beforehand in the DFT code, with the same PAW files. A threshold shift is the vacuum step of a blank, which is the same stack with a layer of HfO₂, less this stack's.", "check_against_measurements": "This method missed its check: for six elements, differences between mean shifts were 0.32 V off, where 0.25 was allowed and predicting no change gives 0.44. That supports a large change's direction, and not its size. The other quantities are unchecked. No measured shift was compared for Ga. No measured shift was compared for Sn.", "limits": "There is no silicon channel, gate metal or fixed charge, and the layer was put at the interface by hand. The potentials have no explicit long-range electrostatics. PET-MAD's energies favour large dipoles more than r²SCAN's do, so it probably exaggerates differences between layers. The slab's free faces can set its gap. The melt's height is fixed by an assumed volume for each oxide, which the added thickness mostly repeats.", "note": "This is one small glass. Its step scatters from glass to glass by 0.6 to 1.2 V, depending on the layer, so only the mean of many is a prediction. A state's shares are as the DFT code divides it among the atoms, and another division would give other shares.", "zero_of_the_shifts": "The blank only adds HfO₂ to HfO₂, which should shift nothing, yet its vacuum step lies 0.26 ± 0.05 V from that of the stack with no layer, for an unknown cause. So the zero of these shifts is unsure by about that much, and those from the blank were mostly more negative than the measured ones.", "threshold_shift_of_all_cells_V": {"mean": 0.035, "standard_error": 0.071, "cells": 122, "mean_from_the_stack_with_no_layer": 0.296}, "r2SCAN": {"vacuum_step_hafnia_less_silica_eV": -1.814, "slab_gap_eV": 3.153, "highest_filled_state_shares": {"O": 0.96, "Si": 0.02, "Hf": 0.0, "Ga": 0.0, "Sn": 0.01}, "lowest_empty_state_shares": {"O": 0.57, "Si": 0.03, "Hf": 0.05, "Ga": 0.1, "Sn": 0.24}, "threshold_shift_V": 0.419, "largest_force_left_eV_per_angstrom": 0.12, "dopants": {"Ga": {"effective_coordination_number": 3.77, "oxygen_bond_angstrom": 1.85, "share_of_its_oxygens_on_Si": 0.31, "share_of_its_oxygens_on_Hf": 0.62}, "Sn": {"effective_coordination_number": 4.71, "oxygen_bond_angstrom": 1.996, "share_of_its_oxygens_on_Si": 0.44, "share_of_its_oxygens_on_Hf": 0.56}}, "Si_O_Si_bridges": 40, "oxygens_on_one_Si": 16, "O_O_bonds": 0}, "structure_from_the_learned_potentials": {"cell_angstrom": [10.5, 10.5, 29.0], "elements": "O O Si O Si O O O O O Si Si O O O O O O O Si O O Si O O O O O Si O O O O Si O Si O Si O O Si O O O Si O O O Si O Si Si Si Si Si O O O O O O O O O Si Si Si Si O Si O Si O O O Hf O O O O O O O Hf Hf O O O O O Hf Hf O O O O O O Hf Hf O O Hf O Hf O O Hf Hf O Hf Hf O O Hf O Hf O O Hf O O O O O O Hf O Hf O O Hf O O O Hf O Hf Hf O O Hf Hf O Ga Ga Sn O O Sn O O Sn O O O Ga O Ga O O O Sn O O O", "tags": "1110110010000111110001001100101010111010100110110100000000110000011111112122121211122221112122111121111112211221122212222121222211221112112221121111111111111111111111", "positions_angstrom": [[2.431, 3.652, 11.926], [10.386, 3.995, 9.468], [2.057, 0.61, 9.457], [2.556, 7.418, 8.665], [10.373, 2.757, 10.569], [8.88, 6.005, 11.017], [2.048, 0.667, 7.838], [3.734, 3.728, 5.904], [1.557, 9.602, 9.78], [0.396, 8.59, 7.62], [4.088, 7.032, 8.315], [5.14, 9.681, 6.786], [4.251, 5.845, 7.227], [4.959, 1.501, 12.178], [5.363, 5.284, 18.051], [8.459, 2.266, 16.902], [0.288, 7.366, 9.998], [0.443, 6.342, 12.522], [7.866, 5.01, 7.515], [4.957, 4.532, 6.589], [5.914, 10.472, 7.987], [8.235, 10.482, 9.228], [1.022, 4.642, 8.478], [4.654, 8.32, 7.525], [8.066, 1.789, 14.117], [6.465, 8.907, 10.178], [7.579, 8.41, 7.816], [7.849, 2.363, 8.255], [0.639, 1.064, 18.732], [9.134, 9.117, 5.744], [2.081, 0.347, 18.384], [1.551, 3.405, 7.566], [7.135, 4.382, 9.872], [1.189, 8.236, 8.968], [10.002, 10.024, 14.391], [10.031, 7.062, 11.401], [4.696, 8.21, 11.957], [7.139, 3.821, 8.335], [3.923, 5.612, 11.4], [9.204, 5.132, 5.372], [3.234, 4.363, 10.715], [6.347, 9.361, 5.71], [3.873, 10.435, 6.112], [2.283, 4.924, 9.496], [9.027, 8.986, 13.544], [7.524, 7.031, 5.629], [10.315, 3.314, 12.091], [1.062, 1.711, 10.136], [2.306, 0.413, 6.254], [3.591, 0.793, 9.995], [7.704, 5.474, 5.967], [7.001, 9.549, 8.81], [0.225, 5.644, 5.76], [2.143, 3.384, 6.024], [7.676, 8.526, 6.191], [5.615, 3.677, 7.806], [6.231, 4.824, 5.56], [2.024, 1.841, 5.521], [5.059, 6.832, 9.537], [8.946, 2.004, 10.594], [0.423, 7.21, 5.304], [0.58, 5.734, 7.354], [1.295, 9.807, 5.589], [1.266, 4.502, 5.195], [0.193, 8.676, 6.029], [5.669, 7.66, 10.778], [7.487, 5.213, 11.221], [7.813, 1.485, 9.608], [6.509, 6.495, 11.543], [7.166, 0.445, 14.321], [6.284, 1.515, 10.122], [4.758, 1.762, 10.602], [9.119, 6.838, 21.97], [3.949, 0.18, 20.162], [7.369, 9.591, 23.743], [5.622, 8.302, 23.364], [7.44, 0.183, 20.078], [2.124, 4.318, 21.78], [3.826, 5.48, 20.096], [3.873, 1.908, 23.802], [4.027, 6.795, 16.398], [7.631, 0.051, 15.898], [0.291, 0.345, 20.164], [9.126, 3.06, 23.368], [0.371, 0.474, 22.269], [5.627, 4.31, 21.783], [0.375, 1.908, 23.797], [7.576, 9.776, 13.313], [5.899, 2.634, 18.439], [7.38, 4.195, 12.446], [9.12, 8.303, 23.362], [0.413, 6.719, 18.382], [3.867, 9.592, 23.738], [7.371, 7.151, 23.79], [2.161, 5.331, 17.954], [0.839, 2.648, 18.898], [3.557, 2.021, 16.74], [7.12, 5.355, 20.018], [7.371, 5.719, 22.264], [9.052, 9.419, 19.673], [0.293, 8.313, 19.775], [1.216, 4.312, 14.905], [5.744, 9.448, 19.644], [9.031, 7.585, 17.905], [3.891, 6.83, 18.471], [3.868, 7.153, 23.79], [3.871, 4.348, 23.736], [1.968, 4.185, 19.633], [2.194, 9.239, 19.735], [0.367, 9.594, 23.734], [3.87, 5.721, 22.264], [7.249, 6.673, 18.527], [9.714, 5.086, 17.558], [7.375, 1.906, 23.805], [3.872, 0.474, 22.276], [0.373, 4.349, 23.731], [3.98, 1.416, 18.502], [5.625, 9.561, 21.785], [2.122, 6.841, 21.966], [5.626, 3.056, 23.37], [2.124, 1.588, 21.982], [5.517, 0.189, 17.953], [5.621, 6.835, 21.973], [2.152, 7.879, 18.19], [2.119, 9.564, 21.78], [9.124, 4.313, 21.78], [2.124, 3.06, 23.366], [5.624, 1.585, 21.988], [2.303, 5.982, 15.721], [2.54, 1.677, 14.134], [9.122, 1.589, 21.984], [7.373, 0.472, 22.277], [0.571, 5.577, 20.075], [7.491, 8.191, 19.916], [3.591, 4.349, 15.59], [2.12, 8.305, 23.359], [0.471, 2.199, 16.15], [5.457, 4.136, 19.704], [0.37, 5.723, 22.258], [7.376, 4.347, 23.738], [9.115, 9.564, 21.783], [6.508, 1.757, 16.743], [9.062, 6.411, 15.86], [0.372, 7.153, 23.786], [7.642, 3.611, 14.092], [4.181, 1.355, 13.716], [5.394, 5.226, 15.972], [2.674, 6.534, 13.889], [5.794, 5.905, 14.174], [4.411, 6.561, 13.004], [6.345, 3.44, 15.536], [0.542, 6.866, 16.221], [9.586, 0.727, 15.914], [8.742, 7.692, 14.453], [9.956, 0.22, 17.897], [7.195, 6.138, 16.543], [9.749, 3.598, 16.537], [3.926, 8.244, 19.955], [2.377, 2.801, 15.546], [3.665, 2.986, 19.718], [8.998, 4.521, 15.005], [5.628, 0.833, 14.76], [1.043, 4.55, 12.945], [5.678, 7.877, 18.275], [4.3, 3.265, 10.207], [9.544, 8.478, 12.09]]}, "structure_after_r2SCAN": {"cell_angstrom": [10.5, 10.5, 29.0], "elements": "O O Si O Si O O O O O Si Si O O O O O O O Si O O Si O O O O O Si O O O O Si O Si O Si O O Si O O O Si O O O Si O Si Si Si Si Si O O O O O O O O O Si Si Si Si O Si O Si O O O Hf O O O O O O O Hf Hf O O O O O Hf Hf O O O O O O Hf Hf O O Hf O Hf O O Hf Hf O Hf Hf O O Hf O Hf O O Hf O O O O O O Hf O Hf O O Hf O O O Hf O Hf Hf O O Hf Hf O Ga Ga Sn O O Sn O O Sn O O O Ga O Ga O O O Sn O O O", "tags": "1110110010000111110001001100101010111010100110110100000000110000011111112122121211122221112122111121111112211221122212222121222211221112112221121111111111111111111111", "positions_angstrom": [[2.466, 3.588, 11.93], [10.384, 3.986, 9.459], [2.052, 0.597, 9.453], [2.556, 7.418, 8.665], [10.366, 2.74, 10.549], [8.92, 5.91, 11.077], [2.048, 0.667, 7.838], [3.734, 3.728, 5.904], [1.551, 9.593, 9.791], [0.396, 8.59, 7.62], [4.088, 7.032, 8.315], [5.14, 9.681, 6.786], [4.251, 5.845, 7.227], [4.927, 1.517, 12.182], [5.257, 5.052, 18.088], [8.325, 2.076, 16.915], [0.265, 7.352, 9.972], [0.578, 6.278, 12.426], [7.866, 5.01, 7.515], [4.957, 4.532, 6.589], [5.914, 10.472, 7.987], [8.23, 10.48, 9.239], [1.022, 4.642, 8.478], [4.654, 8.32, 7.525], [7.949, 1.622, 14.1], [6.444, 8.897, 10.177], [7.579, 8.41, 7.816], [7.849, 2.363, 8.255], [0.512, 0.836, 18.769], [9.134, 9.117, 5.744], [1.948, 0.119, 18.415], [1.551, 3.405, 7.566], [7.139, 4.361, 9.878], [1.189, 8.236, 8.968], [9.929, 9.828, 14.478], [10.068, 6.991, 11.389], [4.722, 8.146, 12.015], [7.139, 3.821, 8.335], [3.929, 5.568, 11.403], [9.204, 5.132, 5.372], [3.229, 4.329, 10.709], [6.347, 9.361, 5.71], [3.873, 10.435, 6.112], [2.272, 4.918, 9.512], [8.98, 8.809, 13.581], [7.524, 7.031, 5.629], [10.32, 3.265, 12.084], [1.055, 1.698, 10.121], [2.306, 0.413, 6.254], [3.582, 0.769, 10.003], [7.704, 5.474, 5.967], [7.001, 9.549, 8.81], [0.225, 5.644, 5.76], [2.143, 3.384, 6.024], [7.676, 8.526, 6.191], [5.615, 3.677, 7.806], [6.231, 4.824, 5.56], [2.024, 1.841, 5.521], [5.037, 6.829, 9.558], [8.932, 2.006, 10.588], [0.423, 7.21, 5.304], [0.58, 5.734, 7.354], [1.295, 9.807, 5.589], [1.266, 4.502, 5.195], [0.193, 8.676, 6.029], [5.686, 7.629, 10.799], [7.499, 5.16, 11.242], [7.802, 1.484, 9.605], [6.544, 6.464, 11.541], [7.075, 0.263, 14.306], [6.275, 1.502, 10.128], [4.745, 1.75, 10.595], [8.982, 6.578, 22.007], [3.815, -0.056, 20.18], [7.232, 9.33, 23.781], [5.485, 8.042, 23.401], [7.306, -0.059, 20.121], [1.986, 4.058, 21.817], [3.699, 5.227, 20.136], [3.736, 1.648, 23.84], [3.925, 6.58, 16.462], [7.519, -0.124, 15.891], [0.156, 0.116, 20.194], [8.988, 2.799, 23.405], [0.234, 0.214, 22.307], [5.49, 4.05, 21.82], [0.238, 1.648, 23.834], [7.53, 9.587, 13.326], [5.774, 2.404, 18.439], [7.36, 4.133, 12.462], [8.983, 8.042, 23.4], [0.286, 6.487, 18.427], [3.729, 9.332, 23.775], [7.233, 6.89, 23.828], [2.04, 5.106, 17.995], [0.714, 2.419, 18.928], [3.451, 1.753, 16.719], [6.982, 5.118, 20.062], [7.234, 5.459, 22.301], [8.919, 9.18, 19.715], [0.156, 8.081, 19.813], [1.156, 4.15, 14.882], [5.608, 9.215, 19.676], [8.907, 7.352, 17.922], [3.764, 6.593, 18.528], [3.731, 6.892, 23.827], [3.734, 4.087, 23.773], [1.853, 3.959, 19.67], [2.061, 9.003, 19.767], [0.23, 9.333, 23.772], [3.732, 5.461, 22.301], [7.123, 6.436, 18.568], [9.577, 4.874, 17.615], [7.238, 1.646, 23.842], [3.734, 0.214, 22.313], [0.236, 4.089, 23.768], [3.853, 1.173, 18.5], [5.488, 9.3, 21.822], [1.985, 6.58, 22.003], [5.488, 2.796, 23.408], [1.987, 1.328, 22.019], [5.399, -0.042, 17.977], [5.484, 6.574, 22.011], [2.028, 7.651, 18.232], [1.981, 9.304, 21.817], [8.986, 4.053, 21.818], [1.987, 2.8, 23.403], [5.487, 1.325, 22.026], [2.204, 5.792, 15.758], [2.455, 1.531, 14.095], [8.985, 1.329, 22.021], [7.236, 0.211, 22.314], [0.448, 5.336, 20.114], [7.372, 7.952, 19.946], [3.49, 4.142, 15.671], [1.983, 8.044, 23.396], [0.347, 2.024, 16.132], [5.337, 3.888, 19.728], [0.233, 5.463, 22.295], [7.238, 4.086, 23.776], [8.978, 9.304, 21.821], [6.362, 1.562, 16.728], [8.947, 6.229, 15.897], [0.234, 6.893, 23.823], [7.55, 3.451, 14.085], [4.096, 1.218, 13.67], [5.292, 5.037, 15.988], [2.658, 6.392, 13.958], [5.688, 5.73, 14.192], [4.367, 6.492, 13.024], [6.228, 3.25, 15.525], [0.43, 6.642, 16.262], [9.466, 0.556, 15.951], [8.684, 7.492, 14.457], [9.842, 0.01, 17.907], [7.065, 5.959, 16.569], [9.616, 3.404, 16.576], [3.785, 8.002, 20.01], [2.289, 2.61, 15.541], [3.538, 2.748, 19.703], [8.886, 4.339, 15.055], [5.52, 0.619, 14.713], [1.063, 4.474, 12.93], [5.546, 7.644, 18.337], [4.294, 3.246, 10.172], [9.565, 8.366, 12.14]]}, "run_times": ["melt and quench of 2 cells with the learned potential PET-MAD, 64 runs (166 atoms): 2,485 to 5,979 s each on 4 vCPUs (AMD EPYC, Intel Xeon).", "r²SCAN relaxation, 128 runs (166 atoms): 150 to 1,558 s each on 16 vCPUs (AMD EPYC, Intel Xeon).", "HSE06 single point, 4 runs (166 atoms): 434 to 637 s each on 16 vCPUs (AMD EPYC)."]}